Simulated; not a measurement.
{"formula": "MgMn2SnO6", "space_group": "R3", "property": "piezoelectric response", "method": {"name": "r²SCAN+U (U = 1.7 eV on Mn), from the Berry phases and stresses of strained cells, the Born charges and the vibrations at Γ, at 0 K, with those charges from Berry phases, and with the electronic permittivity in HSE06, in its magnetic order", "program": "dft", "known_error": "In our tests of r²SCAN on three crystals like wurtzite, d₃₃ was 2 to 20% from the measured one, and a soft crystal's coefficients, or those whose electrons' and atoms' parts largely cancel, can be much further off; none of those tests was on a magnet."}, "notes": ["Perturbation theory here doesn't take r²SCAN with spin, so the electronic permittivity, on which k² and g rest in part, is HSE06's. In our tests HSE06's electronic permittivity was 5% below the measured one in MnO, and 7 to 25% below PBEsol+U's in four oxides.", "The coefficients are the independent ones of one domain, in Voigt's notation, with x along a and y in the plane of a and b. e is for a held strain, and d for a free crystal. Both change sign in the inverted crystal.", "The values leave out spin–orbit coupling.", "The remaining notes are on the crystal's structure and ground state.", "In our tests on oxides, the gap in r²SCAN with a U missed measured ones by 0.5 eV on average, and was about as often too wide as too narrow.", "r²SCAN+U can choose the wrong magnetic order, or give one to a crystal that really has none."], "caution": "Some of these results are doubtful; see the notes after them.", "values": {"largest_longitudinal_e_C_per_m2": 0.59, "largest_longitudinal_d_pC_per_N": 3.6, "largest_shear_d_pC_per_N": 7.4, "size_of_hydrostatic_d_pC_per_N": 1.6, "largest_longitudinal_g_mV_m_per_N": 27.6, "largest_thickness_coupling_k2_percent": 0.9, "largest_shear_thickness_coupling_k2_percent": 2.8, "largest_clamped_film_e31f_C_per_m2": 0.79, "largest_harvesting_figure_GPa": 4.9, "e_C_per_m2": {"e11": 0.47, "e14": -0.22, "e15": 0.21, "e22": -0.01, "e31": 0.16, "e33": 0.42}, "d_pC_per_N": {"d11": 3.1, "d14": -4.0, "d15": 3.2, "d22": 0.1, "d31": -0.1, "d33": 1.7}, "elastic_constants_GPa": {"C11": 308, "C12": 140, "C13": 103, "C33": 245, "C44": 70.0, "C14": 10.1, "C15": -1.1}}, "structure": {"cell": {"a": 5.167, "c": 14.057}, "sites": [["Mg", "3a", 0, 0, 0], ["Mn", "3a", 0, 0, 0.2036], ["Mn", "3a", 0, 0, 0.7166], ["Sn", "3a", 0, 0, 0.5102], ["O", "9b", 0.0053, 0.2922, 0.1134], ["O", "9b", 0.0338, 0.6954, 0.2724]], "relaxed_in": "r²SCAN+U (U = 1.7 eV on Mn)", "starting_structure": "a calculated one from the Alexandria database"}, "ground_state": {"method": "r²SCAN+U", "program": "dft", "energy_above_hull_meV_per_atom": 53, "magnetic_order": "ferromagnetic"}, "notes_on_the_results": {"notes": ["The longitudinal e is largest in size along (x, y, z) = (0.92, 0.00, 0.39), at +0.59 C/m². Of that, 0.00 comes from the electrons with the atoms held, and +0.59 from the atoms' shifts.", "A plate's most nearly longitudinal thickness vibration has a coupling k² of up to 0.9%, with the plate's normal along (x, y, z) = (0.89, 0.00, 0.46). Along it, the static permittivity with the cell held is 14.2, and the stiffness against stretching is 282 GPa. A shear thickness vibration's k² is up to 2.8%, with the normal along (x, y, z) = (0.76, 0.52, 0.39). Its motion is along (x, y, z) = (−0.44, 0.84, −0.31), with an e of 0.52 C/m² in size and a stiffness at zero field of 74.7 GPa. The static permittivity along that normal is 14.2.", "In a film that its substrate holds in the plane, the transverse coefficient e₃₁,f, which is the charge on its faces for a stretch in the plane, is up to 0.79 C/m² in size, with the film's normal along (x, y, z) = (1.00, 0.00, 0.09). With that normal, e₃₁,f is −0.79 C/m² for a stretch along (x, y, z) = (−0.03, 0.94, 0.35), against −0.09 for one across that. Of the −0.79, −0.20 comes from the electrons with the atoms held, and −0.59 from the atoms' shifts, to which the vibration at 484 cm⁻¹ (78% O and 19% Mn, by kinetic energy) gives −0.36. The harvesting figure e₃₁,f²/ε is up to 4.9 GPa, with the normal along (x, y, z) = (−0.48, 0.87, 0.09), where the film's relative permittivity is 14.4.", "In size, the largest longitudinal d is 3.6 pC/N, along (x, y, z) = (0.95, 0.00, 0.31). The largest voltage coefficient g of a plate with electrodes on its faces, which is d over the free crystal's permittivity, both along its normal, is 27.6 mV m/N, along (x, y, z) = (0.95, 0.00, 0.31). The largest shear coefficient of any cut is 7.4 pC/N in size, with the field along (x, y, z) = (0.83, 0.51, 0.24), and the shear in a plane that contains the field. The hydrostatic coefficient, which is the polarisation that an equal pressure on all sides gives, is 1.6 pC/N in size. For a field along the polar axis, in whichever sense gives the larger result, the least of the three principal strain coefficients is −0.1 pC/N. That is no further from zero than its error of 0.8 pC/N, so its sign isn't settled.", "For comparison, the crystal was relaxed again and calculated wholly in PBEsol, with a U of 3.9 eV on Mn. Its volume there is 0.5% larger. Its gap on the k-mesh is then 0.74 eV. That gives a largest longitudinal e of 0.52 C/m² and d of 3.4 pC/N. That relaxation, and any run in PBEsol with phonons or Berry phases, count in this record's times, but not in its values."]}, "run_times": {"this_property": ["r²SCAN+U finite-difference Γ-point phonons with their ground state (10 atoms, 6×6×6 k-mesh, spin-polarised): 2.4 min on 16 vCPUs (AMD EPYC).", "r²SCAN+U single point with Berry-phase polarisation (10 atoms, 7×7×7 k-mesh, spin-polarised): 29 s on 4 vCPUs (AMD EPYC).", "r²SCAN+U single point with Berry-phase polarisation, 25 runs (10 atoms, spin-polarised): from 21 s to 53 s (both of those: 9×9×9 k-mesh) on 16 vCPUs, summing to 12 min.", "HSE06 single point (10 atoms, 98 k-points, spin-polarised): 31 s on 16 vCPUs (AMD EPYC).", "HSE06 DFPT permittivity and Born charges with their ground state (10 atoms, 98 k-points, further k-points of its own for the field's response, spin-polarised): 3.0 min on 32 vCPUs (AMD EPYC).", "PBEsol+U single point, 3 runs (10 atoms, spin-polarised): from 8 s (98 k-points) to 28 s (8×8×8 k-mesh) on 4 vCPUs (AMD EPYC), summing to 58 s.", "PBEsol+U relaxation (10 atoms, 196 k-points, spin-polarised, 6 steps): 14 s on 16 vCPUs (AMD EPYC).", "PBEsol+U single point with band energies (10 atoms, 7×7×7 k-mesh, bands at 249 k-points, spin-polarised): 18 s on 16 vCPUs (AMD EPYC).", "PBEsol+U single point with band energies, 2 runs (10 atoms, 7×7×7 k-mesh, spin-polarised): 19 s (bands at 15 k-points) and 24 s (bands at 38 k-points) on 4 vCPUs (AMD EPYC).", "PBEsol+U DFPT Γ-point phonons, permittivity and Born charges with their ground state (10 atoms, 7×7×7 k-mesh, further k-points of its own for the field's response, spin-polarised): 2.9 min on 16 vCPUs (Intel Xeon).", "PBEsol+U single point with Berry-phase polarisation, 5 runs (10 atoms, 9×9×9 k-mesh, spin-polarised): 10 to 34 s each on 16 vCPUs (AMD EPYC), summing to 2.2 min.", "Together these used 7.2 vCPU-hours."]}}